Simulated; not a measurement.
{"formula": "Ca5PuS6", "space_group": "C2/m", "property": "Bader charges", "method": {"name": "r²SCAN, with Bader's analysis of the density", "program": "our DFT code", "known_error": "In our tests on over 100 crystals, our DFT code's and VASP's mean charges of an element differed by 0.01 e in the median, and by about 0.3 e at most, in perchlorates, where our DFT code's match a calculation with all the electrons."}, "notes": ["A Bader charge is not an oxidation state: in a salt it's usually smaller, and in an alloy it also counts how the atoms share the space.", "Our own script averages the atoms' charges, and gives any maximum of the density on a bond between two like atoms of a non-metal or metalloid to those atoms.", "Electrons between the atoms, as in an electride, count as an atom's unless the density has a maximum there.", "The values leave out spin–orbit coupling.", "The remaining notes are on the crystal's structure and ground state.", "A partly filled 5f shell has several states in r²SCAN, and a calculation can end in one that is up to 0.1 eV per atom above the lowest, with another gap and another ranking of the magnetic orders. In our tests, r²SCAN's volumes for metals with moments on plutonium ran from 6% too small to 10% too large.", "The ground state's moments on plutonium are the spins alone, without the orbital moments that spin–orbit coupling brings. The real moments on plutonium, and their order, may be quite different, and in many such metals they vanish.", "DFT can miss strong correlation in the 5f bands of plutonium, so the real states at the Fermi level may be quite different.", "r²SCAN can give a metal moments that are too large, or that the real one lacks, and can choose the wrong order."], "caution": "The crystal's structure or ground state is in some doubt; see the notes after the results.", "structure": {"cell": {"a": 6.984, "b": 12.119, "c": 6.995, "beta": 109.52}, "sites": [["Ca", "2a", 0, 0, 0], ["Ca", "4g", 0, 0.3332, 0], ["Ca", "4h", 0, 0.167, 0.5], ["Pu", "2d", 0, 0.5, 0.5], ["S", "4i", 0.2488, 0, 0.7509], ["S", "8j", 0.2509, 0.3327, 0.7509]], "relaxed_in": "r²SCAN", "starting_structure": "a calculated one from the Alexandria database"}, "values": {"mean_charges_e": {"Ca": 1.5, "Pu": 1.6, "S": -1.52}, "mean_basin_volumes_Å3": {"Ca": 13.4, "Pu": 21.7, "S": 31.7}}, "ground_state": {"method": "r²SCAN", "program": "our DFT code", "energy_above_hull_meV_per_atom": 43, "magnetic_order": "ferromagnetic", "kind_of_order_is_decided_in_this_method": false}, "notes_on_the_results": {"notes": ["The remaining notes are on the crystal's structure and ground state.", "The magnetic order is undecided, since the lowest states are too close to rank with confidence."]}, "run_times": {"this_property": ["Our DFT code, r²SCAN single point with Bader charges (12 atoms, 288 k-points, spin-polarised): 8.2 min on 16 vCPUs (Intel Xeon)."]}}